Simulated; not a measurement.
{"formula": "TmAu2", "space_group": "I4/mmm", "property": "relaxed structure and ground state", "method": {"name": "BEEF-vdW", "program": "VASP 6.6.1", "in_general": "The crystal is relaxed with density functional theory in VASP, a plane-wave PAW code, using BEEF-vdW, a nonlocal van der Waals functional that was trained on molecules, solids and surfaces, with spin. DFT starts from a learned potential's guess (PET-MAD or PET-OMat) where that lies near the starting structure, and from the starting structure too where the guess goes far. A few collinear magnetic orders are tried wherever a moment survives, and the relaxation keeps the starting symmetry unless such an order lowers it. All this is at 0 K, for perfectly ordered crystals, without zero-point energy, spin–orbit coupling or a Hubbard U. VASP gives the energies, forces and stresses, and our own optimiser moves the atoms and the cell, with the stress corrected for the finite cutoff.", "caveats": ["Holding 4f in the core can leave false steps in formation energy against La and Lu, which keep it in the valence. We haven't measured them in BEEF-vdW. A frozen 4f shell overstates the lanthanides' contraction. In our r²SCAN tests against measured cells, insulators' volumes were typically 2% too large with Pr or Nd and 1 to 2% too small with Dy to Tm, against 0.5% too large with Y, La or Lu.", "Our PAW files hold the 4f electrons of Tm in the core, as those of a trivalent ion, so its 4f moments and levels are left out unless a method treats that shell by name."]}, "notes": ["Tm is calculated as trivalent, with its 4f electrons held in the core, so their moment and levels are left out.", "Holding 4f in the core can leave false steps in formation energy against La and Lu, which keep it in the valence. We haven't measured them in BEEF-vdW. A frozen 4f shell overstates the lanthanides' contraction. In our r²SCAN tests against measured cells, insulators' volumes were typically 2% too large with Pr or Nd and 1 to 2% too small with Dy to Tm, against 0.5% too large with Y, La or Lu."], "structure": {"cell": {"a": 3.726, "c": 9.091}, "sites": [["Tm", "2a", 0, 0, 0], ["Au", "4e", 0, 0, 0.3366]], "relaxed_in": "BEEF-vdW", "starting_structure": "a measured one from the Crystallography Open Database", "before_relaxation": {"space_group": "I4/mmm", "cell": {"a": 3.644, "c": 8.896}, "sites": [["Tm", "2a", 0, 0, 0], ["Au", "4e", 0, 0, 0.333]]}}, "values": {"volume_Å3_per_atom": 21.03, "density_g_per_cm3": 14.81, "formation_energy_eV_per_atom": -0.86, "band_gap_eV": 0.0, "magnetic_order_without_4f_moments": "none"}, "measured": ["Measured at an unlisted temperature: a = 3.644 Å and c = 8.896 Å (Atoji, The Journal of Chemical Physics, 1970; COD 1510472). The relaxed volume is 6.8% larger. In the measured cell, the relaxed fractional coordinates put every atom within 0.04 Å of its measured place."], "notes_on_the_results": {"notes": ["Relaxed TmAu₂: space group I4/mmm, 3 atoms in the primitive cell, 21.03 Å³ per atom, 14.81 g/cm³", "Neighbours: Tm has 10 Au (8 at 3.02 and 2 at 3.06 Å). Au has 5 Au (1 at 2.97 and 4 at 3.07 Å) and 5 Tm (4 at 3.02 and 1 at 3.06 Å). The shortest Tm–Tm distance is 3.73 Å.", "Formation energy: −0.860 eV per atom, from hcp Tm (space group P6_3/mmc) and fcc Au (space group Fm-3m).", "Magnetism: no moments. No lower state came from starting with parallel spins. Tm's 4f moment is left out, since its 4f electrons are held in the core.", "Band gap (BEEF-vdW): none, so it is a metal. The density of states at the Fermi level, averaged over about 0.1 eV, is 0.36 per eV per atom."]}, "run_times": {"this_calculation": ["VASP, BEEF-vdW single point, 3 runs (3 atoms, light settings): from 19 s (400 k-points) to 33 s (400 k-points, spin-polarised) on 16 vCPUs, summing to 74 s.", "The learned potential PET-OMat, finite-difference Hessian to precondition DFT's relaxation, 2 runs (3 atoms): 7 to 9 s each on 4 vCPUs (AMD EPYC).", "VASP, BEEF-vdW relaxation, 2 runs (3 atoms, 3 steps): 69 s (288 k-points) and 2.1 min (1,600 k-points) on 16 vCPUs.", "VASP, BEEF-vdW single point with band energies (3 atoms, 864 k-points, bands at 153 k-points): 49 s on 16 vCPUs (Intel Xeon).", "Together these used 86 vCPU-minutes."]}}